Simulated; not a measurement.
{"material": "amorphous Al₀.₇Ti₀.₃O₁.₆₅ on Ge", "family": "amorphous insulators on silicon, germanium and other cubic channels", "design": {"channel": "Ge", "host": "Al", "guest": "Ti", "share": 0.3, "nitrogen": 0}, "what": "one periodic stack of amorphous Al₀.₇Ti₀.₃O₁.₆₅ and Ge(001), with two interfaces", "formula": "Al38Ti16Ge88O105", "method": "A stack is periodic, with two abrupt interfaces on Ge(001), and has no native oxide, interlayer, hydrogen or fixed charge. The insulator has just enough extra anions to take the electrons of the faces' cut bonds. The insulator was melted and quenched between the faces by the learned potential PET-MAD, with every mass set to 25 u, under restraints that keep the channel whole, its back bonds free of anions, the anions apart and the film unpolarised. Then r²SCAN relaxed it for up to about eight steps at one k-point, with the channel's inner planes held, and lined up the two sides by the potentials at their atoms. The insulator's edges are medians over 6 cells of the glass alone, which PET-MAD quenched and r²SCAN relaxed. They are from PBE0 with 1/ε∞ of exact exchange, in one snapshot of PET-MAD's zero-point and 300 K vibrations. The channel's edges are HSE06's at r²SCAN's lattice, with the valence edge raised as spin–orbit coupling raises r²SCAN's. The code is our DFT code, but for the channel's lattice and spin–orbit shift and the glass's ε∞, which are VASP's.", "check_against_measurements": {"summary": "This method failed its check, against internal photoemission from one group on 12 channels and photoemission from seven groups on silicon. Between channels, a change in the insulator's conduction edge over the channel's valence edge was 0.68 eV off (root mean square), where 0.5 was allowed and predicting no change gives 0.70. A change of insulator was 0.69 eV off for electrons, against 0.64, and 0.87 for holes, against 0.92. Without silica, both were about twice as far off as predicting no change. Against internal photoemission, the conduction edges of insulators other than silica lay 0.5 eV too low on silicon, on average, and 0.5 eV too high on germanium. Barriers for holes were 0.7 eV too high on average, and Al₂O₃'s and HfO₂'s on silicon 0.9 to 2.3 eV too high. Nine of the alloy channels weren't compared, SiGe among them. The channel's gap, which the barrier for electrons subtracts, is unchecked, as are the density, the permittivity and the bonds.", "properties": {}}, "caveats": ["The potential feels no long-range field, and it sets where the ions near the interface end up, and so the interface's dipole. Melting eight pairs again in r²SCAN moved their mean barriers by up to 0.7 eV, and the standard errors leave that out.", "A stack has a gap if r²SCAN gives it over 0.3 eV at its one k-point. The others are averaged in, and the mean is unsound if they are the majority.", "By our own rule, a cell is partly crystallised if its cations' strongest Bragg peak is over half a perfect crystal's. Glassy ones have 0.15 to 0.4 of it, and some lie between.", "The hybrid's gaps of these glasses can miss those of real films by about 2 eV either way. Silica's is 9.9 eV against a measured 8.9 (Afanas'ev and Stesmans, 2000)."], "against_photoemission": "This very pair wasn't compared. In the check's Al₂O₃ on Ge, the insulator's conduction edge over the channel's valence edge is 0.58 eV above one group's measured value, and the barrier for holes is 0.48 eV above what follows from that group's gap of the insulator. This design may miss by another amount.", "this_stack": {"electron_barrier_ev": 1.289, "hole_barrier_ev": 4.155, "r2scan_gap_at_one_k_point_ev": 0.121}, "mean_of_all_stacks": {"electron_barrier_ev": 2.019, "hole_barrier_ev": 3.42, "percent_with_a_gap": 90.0}, "partly_crystallised": false, "strongest_bragg_peak_of_the_cations": 0.173, "mean_atom_of_the_channel_faces": {"bonds_to_insulator_anions": 2.0, "bonds_to_insulator_cations": 0.062, "bonds_along_the_face": 0.0, "share_with_under_four_bonds": 0.062}, "largest_force_left_ev_angstrom": 0.14, "quench_ps": 14.1, "structure_from_learned_potential": {"lattice_angstrom": [[11.361, 0.0, 0.0], [0.0, 11.361, 0.0], [0.0, 0.0, 31.861]], "sites_fractional": [["Ge", 0.0097, 0.015, 0.4515], ["Ge", 0.2176, 0.2307, 0.4483], ["Ge", 0.0117, 0.5316, 0.4392], ["Ge", 0.2368, 0.7183, 0.4489], ["Ge", 0.5386, 0.0285, 0.4493], ["Ge", 0.7517, 0.2353, 0.448], ["Ge", 0.5337, 0.5531, 0.4491], ["Ge", 0.7606, 0.7436, 0.4434], ["Ge", 0.1235, 0.3778, 0.402], ["Ge", 0.3772, 0.1268, 0.4075], ["Ge", 0.1321, 0.8737, 0.4077], ["Ge", 0.3815, 0.629, 0.3999], ["Ge", 0.6302, 0.3857, 0.4091], ["Ge", 0.8788, 0.1212, 0.4008], ["Ge", 0.6347, 0.8818, 0.4029], ["Ge", 0.8805, 0.636, 0.3936], ["Ge", 0.0013, 0.2522, 0.3573], ["Ge", 0.2544, 0.0013, 0.3604], ["Ge", 0.0091, 0.7632, 0.356], ["Ge", 0.2537, 0.4996, 0.3575], ["Ge", 0.5014, 0.2564, 0.3615], ["Ge", 0.7523, 0.0012, 0.3562], ["Ge", 0.5044, 0.759, 0.3574], ["Ge", 0.7505, 0.4994, 0.3575], ["Ge", 0.125, 0.125, 0.312], ["Ge", 0.375, 0.375, 0.312], ["Ge", 0.125, 0.625, 0.312], ["Ge", 0.375, 0.875, 0.312], ["Ge", 0.625, 0.125, 0.312], ["Ge", 0.875, 0.375, 0.312], ["Ge", 0.625, 0.625, 0.312], ["Ge", 0.875, 0.875, 0.312], ["Ge", 0.0, 0.0, 0.2674], ["Ge", 0.25, 0.25, 0.2674], ["Ge", 0.0, 0.5, 0.2674], ["Ge", 0.25, 0.75, 0.2674], ["Ge", 0.5, 0.0, 0.2674], ["Ge", 0.75, 0.25, 0.2674], ["Ge", 0.5, 0.5, 0.2674], ["Ge", 0.75, 0.75, 0.2674], ["Ge", 0.125, 0.375, 0.2229], ["Ge", 0.375, 0.125, 0.2229], ["Ge", 0.125, 0.875, 0.2229], ["Ge", 0.375, 0.625, 0.2229], ["Ge", 0.625, 0.375, 0.2229], ["Ge", 0.875, 0.125, 0.2229], ["Ge", 0.625, 0.875, 0.2229], ["Ge", 0.875, 0.625, 0.2229], ["Ge", 0.0, 0.25, 0.1783], ["Ge", 0.25, 0.0, 0.1783], ["Ge", 0.0, 0.75, 0.1783], ["Ge", 0.25, 0.5, 0.1783], ["Ge", 0.5, 0.25, 0.1783], ["Ge", 0.75, 0.0, 0.1783], ["Ge", 0.5, 0.75, 0.1783], ["Ge", 0.75, 0.5, 0.1783], ["Ge", 0.125, 0.125, 0.1337], ["Ge", 0.375, 0.375, 0.1337], ["Ge", 0.125, 0.625, 0.1337], ["Ge", 0.375, 0.875, 0.1337], ["Ge", 0.625, 0.125, 0.1337], ["Ge", 0.875, 0.375, 0.1337], ["Ge", 0.625, 0.625, 0.1337], ["Ge", 0.875, 0.875, 0.1337], ["Ge", 0.0039, 0.9983, 0.0893], ["Ge", 0.2489, 0.2512, 0.0915], ["Ge", 0.995, 0.5023, 0.0868], ["Ge", 0.2571, 0.7463, 0.0863], ["Ge", 0.4994, 0.0041, 0.0887], ["Ge", 0.7519, 0.2463, 0.0873], ["Ge", 0.4939, 0.5059, 0.0904], ["Ge", 0.7575, 0.7424, 0.0863], ["Ge", 0.1301, 0.3768, 0.0477], ["Ge", 0.3695, 0.1298, 0.0472], ["Ge", 0.1342, 0.8802, 0.0442], ["Ge", 0.3871, 0.6264, 0.039], ["Ge", 0.6098, 0.372, 0.0496], ["Ge", 0.8905, 0.126, 0.0429], ["Ge", 0.6372, 0.8875, 0.0468], ["Ge", 0.8663, 0.6047, 0.0334], ["Ge", 0.0413, 0.231, 0.0009], ["Ge", 0.2454, 0.0215, 0.999], ["Ge", 0.9992, 0.7676, 0.9999], ["Ge", 0.2528, 0.4853, 0.9976], ["Ge", 0.4596, 0.2801, 0.004], ["Ge", 0.7872, 0.9781, 0.0003], ["Ge", 0.5537, 0.7414, 0.0013], ["Ge", 0.7046, 0.4553, 0.9886], ["O", 0.1079, 0.9368, 0.7406], ["Al", 0.784, 0.7269, 0.938], ["O", 0.6952, 0.2689, 0.8138], ["Al", 0.5089, 0.6631, 0.6017], ["Al", 0.7124, 0.7885, 0.8644], ["O", 0.0574, 0.8065, 0.6707], ["O", 0.1605, 0.6031, 0.6491], ["O", 0.4966, 0.1192, 0.8291], ["Al", 0.1464, 0.0801, 0.8732], ["O", 0.5813, 0.8273, 0.7004], ["Al", 0.0703, 0.1443, 0.6528], ["O", 0.3435, 0.446, 0.7762], ["Ti", 0.9577, 0.8746, 0.6297], ["Al", 0.4758, 0.156, 0.5975], ["Al", 0.0577, 0.587, 0.921], ["O", 0.1352, 0.6685, 0.881], ["O", 0.9158, 0.0248, 0.7169], ["O", 0.5745, 0.7936, 0.8366], ["O", 0.8772, 0.8567, 0.9786], ["O", 0.1235, 0.6174, 0.464], ["Al", 0.1437, 0.8154, 0.9062], ["Al", 0.4474, 0.7461, 0.6917], ["O", 0.9944, 0.0272, 0.6298], ["Ti", 0.6685, 0.4637, 0.658], ["O", 0.8828, 0.1032, 0.7987], ["O", 0.1358, 0.0656, 0.8169], ["O", 0.3635, 0.8762, 0.7094], ["Ti", 0.5625, 0.9137, 0.546], ["Al", 0.9912, 0.3015, 0.904], ["O", 0.988, 0.301, 0.9571], ["Ti", 0.2442, 0.9891, 0.7165], ["Al", 0.8433, 0.4226, 0.5159], ["O", 0.9275, 0.836, 0.5762], ["O", 0.6436, 0.1359, 0.4679], ["O", 0.7014, 0.6937, 0.9844], ["O", 0.6773, 0.6659, 0.8986], ["O", 0.2033, 0.0809, 0.6735], ["Ti", 0.5523, 0.9569, 0.8277], ["Al", 0.5955, 0.1913, 0.6848], ["Ti", 0.3366, 0.0863, 0.8143], ["Al", 0.9957, 0.4546, 0.7752], ["O", 0.8531, 0.2693, 0.4933], ["O", 0.9929, 0.4383, 0.6337], ["Al", 0.6817, 0.0018, 0.9036], ["O", 0.9531, 0.2288, 0.6769], ["Al", 0.7384, 0.2229, 0.604], ["O", 0.1174, 0.3804, 0.7992], ["O", 0.6459, 0.9615, 0.7759], ["Ti", 0.3049, 0.2671, 0.6521], ["O", 0.8512, 0.7979, 0.4831], ["O", 0.2993, 0.8036, 0.8942], ["O", 0.9374, 0.4481, 0.5597], ["Al", 0.55, 0.6206, 0.9251], ["O", 0.7225, 0.9655, 0.847], ["Ti", 0.5223, 0.9407, 0.7359], ["O", 0.2115, 0.6506, 0.7344], ["Al", 0.1464, 0.3828, 0.8547], ["O", 0.3102, 0.2526, 0.8152], ["O", 0.4606, 0.6533, 0.7378], ["Al", 0.5892, 0.4037, 0.5657], ["O", 0.8275, 0.7257, 0.8371], ["O", 0.3441, 0.4157, 0.6426], ["O", 0.2028, 0.4447, 0.5769], ["O", 0.0923, 0.9557, 0.8974], ["O", 0.6475, 0.6527, 0.4642], ["Al", 0.8671, 0.4894, 0.6066], ["O", 0.3276, 0.9719, 0.957], ["O", 0.496, 0.961, 0.4961], ["O", 0.5118, 0.7547, 0.5524], ["O", 0.3046, 0.043, 0.8701], ["O", 0.9682, 0.7117, 0.7329], ["O", 0.7628, 0.3751, 0.6151], ["O", 0.0759, 0.7423, 0.9513], ["Ti", 0.2854, 0.5518, 0.62], ["Al", 0.3768, 0.9358, 0.9073], ["O", 0.901, 0.6279, 0.9138], ["Ti", 0.3321, 0.6014, 0.7666], ["O", 0.6575, 0.1621, 0.8937], ["O", 0.4225, 0.9432, 0.7922], ["O", 0.9501, 0.5768, 0.8044], ["Al", 0.9577, 0.3864, 0.6835], ["O", 0.6564, 0.4411, 0.7608], ["Al", 0.6706, 0.2086, 0.9467], ["O", 0.3406, 0.6756, 0.8187], ["O", 0.7671, 0.4719, 0.8485], ["O", 0.6251, 0.7531, 0.6238], ["O", 0.0316, 0.4503, 0.8859], ["O", 0.7165, 0.9282, 0.5414], ["O", 0.8856, 0.3425, 0.7754], ["Al", 0.9527, 0.8675, 0.7186], ["O", 0.4065, 0.6705, 0.6468], ["O", 0.138, 0.1217, 0.9789], ["O", 0.0794, 0.1956, 0.749], ["O", 0.7518, 0.8626, 0.9121], ["O", 0.6303, 0.5943, 0.691], ["O", 0.6991, 0.4342, 0.5303], ["O", 0.5194, 0.3655, 0.8457], ["Al", 0.3774, 0.3927, 0.8277], ["O", 0.1681, 0.5244, 0.9541], ["O", 0.0644, 0.2513, 0.5518], ["O", 0.2734, 0.2922, 0.4941], ["O", 0.1439, 0.2664, 0.6306], ["Al", 0.6197, 0.5932, 0.7503], ["O", 0.5056, 0.0121, 0.5847], ["O", 0.0339, 0.4795, 0.7203], ["O", 0.8938, 0.2417, 0.8701], ["O", 0.7545, 0.3236, 0.9651], ["O", 0.9011, 0.4978, 0.4744], ["Ti", 0.087, 0.646, 0.6994], ["O", 0.7203, 0.1401, 0.6506], ["Ti", 0.0286, 0.0623, 0.7723], ["O", 0.5884, 0.4984, 0.9553], ["O", 0.4444, 0.3895, 0.5467], ["O", 0.275, 0.4689, 0.8599], ["Al", 0.8467, 0.2493, 0.8199], ["O", 0.2674, 0.3012, 0.7098], ["O", 0.3343, 0.2138, 0.5861], ["Al", 0.8686, 0.5805, 0.8568], ["Al", 0.0689, 0.3697, 0.5898], ["Al", 0.2882, 0.6411, 0.8729], ["Al", 0.7579, 0.344, 0.7412], ["O", 0.4426, 0.6103, 0.8852], ["Al", 0.8329, 0.1339, 0.6918], ["Al", 0.7919, 0.9762, 0.7959], ["O", 0.2905, 0.104, 0.7556], ["Ti", 0.7185, 0.7243, 0.6654], ["Ti", 0.9472, 0.1703, 0.5298], ["O", 0.5258, 0.21, 0.9622], ["O", 0.3539, 0.3747, 0.9801], ["Al", 0.4916, 0.6676, 0.8371], ["O", 0.7264, 0.2002, 0.7248], ["O", 0.5903, 0.3474, 0.6799], ["O", 0.804, 0.6019, 0.6369], ["O", 0.4463, 0.5596, 0.4932], ["O", 0.8463, 0.1655, 0.5711], ["O", 0.3637, 0.6148, 0.5744], ["Al", 0.5903, 0.2266, 0.8503], ["O", 0.5774, 0.5161, 0.6062], ["O", 0.5273, 0.9596, 0.8908], ["O", 0.7386, 0.6862, 0.7554], ["O", 0.1277, 0.2391, 0.881], ["O", 0.8938, 0.875, 0.7756], ["Ti", 0.2196, 0.2727, 0.7609], ["O", 0.5965, 0.248, 0.5831], ["O", 0.4539, 0.1855, 0.652], ["O", 0.7256, 0.058, 0.956], ["O", 0.8378, 0.8434, 0.6708], ["Ti", 0.3045, 0.3342, 0.5481], ["Al", 0.8584, 0.8827, 0.5288], ["Al", 0.648, 0.4367, 0.8177], ["O", 0.0981, 0.1393, 0.4685], ["Al", 0.8713, 0.7093, 0.7814], ["O", 0.8104, 0.417, 0.6957], ["O", 0.5614, 0.5701, 0.8057], ["O", 0.9455, 0.0082, 0.5058], ["Al", 0.399, 0.6748, 0.5247], ["O", 0.2994, 0.7598, 0.4965], ["O", 0.4885, 0.7435, 0.952], ["O", 0.5291, 0.0773, 0.7146]]}, "structure_after_r2scan": {"lattice_angstrom": [[11.361, 0.0, 0.0], [0.0, 11.361, 0.0], [0.0, 0.0, 31.861]], "sites_fractional": [["Ge", 0.0057, 0.0128, 0.4491], ["Ge", 0.2141, 0.2247, 0.4464], ["Ge", 0.0084, 0.5256, 0.4386], ["Ge", 0.2312, 0.7138, 0.4478], ["Ge", 0.5338, 0.0224, 0.4472], ["Ge", 0.7437, 0.2284, 0.4461], ["Ge", 0.529, 0.5494, 0.4474], ["Ge", 0.7568, 0.738, 0.442], ["Ge", 0.1211, 0.3735, 0.4019], ["Ge", 0.3745, 0.1237, 0.4066], ["Ge", 0.1277, 0.8696, 0.4076], ["Ge", 0.3782, 0.6271, 0.3992], ["Ge", 0.6279, 0.3835, 0.4088], ["Ge", 0.8751, 0.1194, 0.3998], ["Ge", 0.6333, 0.8781, 0.4022], ["Ge", 0.8794, 0.6316, 0.3933], ["Ge", 0.9996, 0.2502, 0.3564], ["Ge", 0.2512, 0.9983, 0.3597], ["Ge", 0.0065, 0.7601, 0.3552], ["Ge", 0.2511, 0.4971, 0.3569], ["Ge", 0.5003, 0.2544, 0.3608], ["Ge", 0.75, 0.9985, 0.3552], ["Ge", 0.5019, 0.7564, 0.3567], ["Ge", 0.7486, 0.4972, 0.3568], ["Ge", 0.125, 0.125, 0.312], ["Ge", 0.375, 0.375, 0.312], ["Ge", 0.125, 0.625, 0.312], ["Ge", 0.375, 0.875, 0.312], ["Ge", 0.625, 0.125, 0.312], ["Ge", 0.875, 0.375, 0.312], ["Ge", 0.625, 0.625, 0.312], ["Ge", 0.875, 0.875, 0.312], ["Ge", 0.0, 0.0, 0.2674], ["Ge", 0.25, 0.25, 0.2674], ["Ge", 0.0, 0.5, 0.2674], ["Ge", 0.25, 0.75, 0.2674], ["Ge", 0.5, 0.0, 0.2674], ["Ge", 0.75, 0.25, 0.2674], ["Ge", 0.5, 0.5, 0.2674], ["Ge", 0.75, 0.75, 0.2674], ["Ge", 0.125, 0.375, 0.2229], ["Ge", 0.375, 0.125, 0.2229], ["Ge", 0.125, 0.875, 0.2229], ["Ge", 0.375, 0.625, 0.2229], ["Ge", 0.625, 0.375, 0.2229], ["Ge", 0.875, 0.125, 0.2229], ["Ge", 0.625, 0.875, 0.2229], ["Ge", 0.875, 0.625, 0.2229], ["Ge", 0.0, 0.25, 0.1783], ["Ge", 0.25, 0.0, 0.1783], ["Ge", 0.0, 0.75, 0.1783], ["Ge", 0.25, 0.5, 0.1783], ["Ge", 0.5, 0.25, 0.1783], ["Ge", 0.75, 0.0, 0.1783], ["Ge", 0.5, 0.75, 0.1783], ["Ge", 0.75, 0.5, 0.1783], ["Ge", 0.125, 0.125, 0.1337], ["Ge", 0.375, 0.375, 0.1337], ["Ge", 0.125, 0.625, 0.1337], ["Ge", 0.375, 0.875, 0.1337], ["Ge", 0.625, 0.125, 0.1337], ["Ge", 0.875, 0.375, 0.1337], ["Ge", 0.625, 0.625, 0.1337], ["Ge", 0.875, 0.875, 0.1337], ["Ge", 0.003, 0.9975, 0.0893], ["Ge", 0.2477, 0.2513, 0.0913], ["Ge", 0.993, 0.5037, 0.0871], ["Ge", 0.2553, 0.7463, 0.0864], ["Ge", 0.499, 0.003, 0.0891], ["Ge", 0.7504, 0.2463, 0.0877], ["Ge", 0.4938, 0.5045, 0.0897], ["Ge", 0.7562, 0.7417, 0.086], ["Ge", 0.1237, 0.3746, 0.0472], ["Ge", 0.3665, 0.1256, 0.0472], ["Ge", 0.1285, 0.8753, 0.0433], ["Ge", 0.3812, 0.6224, 0.0383], ["Ge", 0.6063, 0.3668, 0.0484], ["Ge", 0.8841, 0.1233, 0.0431], ["Ge", 0.6313, 0.8826, 0.0461], ["Ge", 0.8606, 0.6024, 0.0332], ["Ge", 0.0343, 0.2261, 0.0016], ["Ge", 0.239, 0.018, 0.9999], ["Ge", 0.9858, 0.7657, 0.0004], ["Ge", 0.246, 0.4799, 0.9966], ["Ge", 0.4526, 0.2758, 0.0034], ["Ge", 0.7788, 0.9768, 0.0008], ["Ge", 0.5426, 0.7389, 0.0004], ["Ge", 0.6926, 0.4475, 0.9857], ["O", 0.0887, 0.9225, 0.7405], ["Al", 0.7651, 0.7078, 0.9349], ["O", 0.6775, 0.2543, 0.8127], ["Al", 0.4962, 0.653, 0.6007], ["Al", 0.6941, 0.778, 0.8625], ["O", 0.0432, 0.7945, 0.6699], ["O", 0.1484, 0.5916, 0.6487], ["O", 0.4788, 0.1054, 0.8272], ["Al", 0.129, 0.0669, 0.8721], ["O", 0.5652, 0.8153, 0.7003], ["Al", 0.0563, 0.1326, 0.6522], ["O", 0.3263, 0.4347, 0.7749], ["Ti", 0.9439, 0.8634, 0.6287], ["Al", 0.4622, 0.1464, 0.5951], ["Al", 0.0417, 0.5746, 0.9209], ["O", 0.1161, 0.6565, 0.8801], ["O", 0.8991, 0.0128, 0.7163], ["O", 0.5556, 0.7797, 0.8343], ["O", 0.8713, 0.8625, 0.98], ["O", 0.121, 0.6102, 0.4632], ["Al", 0.124, 0.8028, 0.9057], ["Al", 0.432, 0.7336, 0.691], ["O", 0.9779, 0.0161, 0.6297], ["Ti", 0.6532, 0.4507, 0.6568], ["O", 0.8648, 0.0894, 0.7979], ["O", 0.1182, 0.0539, 0.8156], ["O", 0.3467, 0.8617, 0.7089], ["Ti", 0.5543, 0.904, 0.5437], ["Al", 0.973, 0.2891, 0.9039], ["O", 0.9757, 0.2883, 0.957], ["Ti", 0.226, 0.9732, 0.7158], ["Al", 0.8342, 0.4155, 0.5142], ["O", 0.9193, 0.8279, 0.5747], ["O", 0.6378, 0.1289, 0.4669], ["O", 0.6879, 0.6866, 0.9823], ["O", 0.6553, 0.6539, 0.8962], ["O", 0.186, 0.0643, 0.6729], ["Ti", 0.5337, 0.9432, 0.8269], ["Al", 0.5801, 0.1785, 0.6832], ["Ti", 0.3186, 0.0711, 0.813], ["Al", 0.9788, 0.4407, 0.7744], ["O", 0.8428, 0.2622, 0.4924], ["O", 0.9785, 0.4254, 0.6331], ["Al", 0.6669, 0.9875, 0.9036], ["O", 0.9381, 0.2167, 0.6759], ["Al", 0.7236, 0.2116, 0.6024], ["O", 0.0992, 0.3671, 0.7988], ["O", 0.6276, 0.9516, 0.7748], ["Ti", 0.2919, 0.257, 0.6503], ["O", 0.8472, 0.7875, 0.4826], ["O", 0.2801, 0.7912, 0.8947], ["O", 0.9253, 0.4372, 0.5592], ["Al", 0.5296, 0.613, 0.9252], ["O", 0.7046, 0.9484, 0.8457], ["Ti", 0.505, 0.9293, 0.7348], ["O", 0.194, 0.6401, 0.7344], ["Al", 0.1286, 0.3687, 0.8543], ["O", 0.2929, 0.239, 0.8132], ["O", 0.4448, 0.6398, 0.7367], ["Al", 0.5778, 0.3956, 0.5638], ["O", 0.8082, 0.7119, 0.8354], ["O", 0.3316, 0.4061, 0.6419], ["O", 0.1885, 0.4355, 0.5766], ["O", 0.0741, 0.943, 0.896], ["O", 0.6442, 0.6466, 0.4628], ["Al", 0.8532, 0.4774, 0.6056], ["O", 0.3167, 0.968, 0.9563], ["O", 0.4919, 0.9495, 0.4936], ["O", 0.5015, 0.7458, 0.5522], ["O", 0.2872, 0.0283, 0.8688], ["O", 0.9516, 0.6987, 0.7314], ["O", 0.7496, 0.3628, 0.6145], ["O", 0.0548, 0.7313, 0.9504], ["Ti", 0.272, 0.5413, 0.6183], ["Al", 0.3606, 0.9217, 0.9075], ["O", 0.8823, 0.6129, 0.9119], ["Ti", 0.3158, 0.5896, 0.766], ["O", 0.6402, 0.1464, 0.8917], ["O", 0.4043, 0.9295, 0.7908], ["O", 0.9328, 0.5639, 0.8031], ["Al", 0.9414, 0.3743, 0.6827], ["O", 0.6365, 0.4258, 0.7595], ["Al", 0.6616, 0.1998, 0.9438], ["O", 0.3233, 0.6617, 0.8185], ["O", 0.7485, 0.4589, 0.8467], ["O", 0.6127, 0.7418, 0.6238], ["O", 0.0158, 0.437, 0.8859], ["O", 0.7089, 0.9174, 0.5404], ["O", 0.8674, 0.3296, 0.7746], ["Al", 0.9359, 0.855, 0.7172], ["O", 0.3935, 0.6597, 0.6456], ["O", 0.1337, 0.1201, 0.9799], ["O", 0.0613, 0.184, 0.7478], ["O", 0.7377, 0.8478, 0.9112], ["O", 0.6133, 0.5808, 0.6897], ["O", 0.6908, 0.4268, 0.5299], ["O", 0.5008, 0.3505, 0.844], ["Al", 0.3588, 0.3793, 0.8262], ["O", 0.1597, 0.5175, 0.9526], ["O", 0.0506, 0.2407, 0.551], ["O", 0.2636, 0.2868, 0.4934], ["O", 0.1314, 0.2535, 0.6297], ["Al", 0.6008, 0.5782, 0.7491], ["O", 0.4958, 0.0038, 0.5819], ["O", 0.0181, 0.466, 0.7198], ["O", 0.8764, 0.2306, 0.8692], ["O", 0.7412, 0.3228, 0.9573], ["O", 0.8985, 0.4906, 0.4741], ["Ti", 0.0716, 0.6336, 0.6984], ["O", 0.7049, 0.128, 0.649], ["Ti", 0.0112, 0.0506, 0.771], ["O", 0.5688, 0.4941, 0.9565], ["O", 0.4322, 0.383, 0.546], ["O", 0.2572, 0.4549, 0.8588], ["Al", 0.8291, 0.2359, 0.8191], ["O", 0.2534, 0.2845, 0.7085], ["O", 0.321, 0.2048, 0.5844], ["Al", 0.85, 0.5673, 0.8551], ["Al", 0.0547, 0.3592, 0.5887], ["Al", 0.269, 0.6279, 0.8726], ["Al", 0.7405, 0.3309, 0.7399], ["O", 0.4228, 0.5985, 0.8853], ["Al", 0.8176, 0.1212, 0.6902], ["Al", 0.7737, 0.9628, 0.7945], ["O", 0.2716, 0.0889, 0.7542], ["Ti", 0.7048, 0.7102, 0.6651], ["Ti", 0.9328, 0.1613, 0.5287], ["O", 0.5191, 0.2048, 0.9616], ["O", 0.3451, 0.3675, 0.9791], ["Al", 0.4743, 0.6526, 0.8372], ["O", 0.7104, 0.1875, 0.7231], ["O", 0.5747, 0.3349, 0.6788], ["O", 0.7908, 0.5894, 0.6365], ["O", 0.4448, 0.5526, 0.4926], ["O", 0.8319, 0.1534, 0.5702], ["O", 0.3515, 0.6046, 0.5728], ["Al", 0.5719, 0.2121, 0.8489], ["O", 0.5652, 0.506, 0.605], ["O", 0.5112, 0.9449, 0.8897], ["O", 0.7214, 0.6698, 0.7534], ["O", 0.1098, 0.2255, 0.88], ["O", 0.8723, 0.8599, 0.7738], ["Ti", 0.2025, 0.2587, 0.7596], ["O", 0.5828, 0.2397, 0.5813], ["O", 0.4402, 0.1736, 0.6499], ["O", 0.7161, 0.0498, 0.9545], ["O", 0.8237, 0.8308, 0.6701], ["Ti", 0.2925, 0.3271, 0.547], ["Al", 0.8517, 0.876, 0.527], ["Al", 0.629, 0.4221, 0.8164], ["O", 0.0955, 0.1333, 0.4666], ["Al", 0.8534, 0.6953, 0.7796], ["O", 0.7943, 0.4052, 0.6951], ["O", 0.5419, 0.5556, 0.8049], ["O", 0.9375, 0.0026, 0.5038], ["Al", 0.3908, 0.666, 0.5232], ["O", 0.2925, 0.7537, 0.4959], ["O", 0.4743, 0.74, 0.951], ["O", 0.5117, 0.066, 0.7132]]}, "definitions": "The barrier for holes is the channel's valence edge less the insulator's, and that for electrons is the insulator's conduction edge less the channel's. By our own rule, the glass's valence edge passes over one filled level for every 20 anions, which in oxides usually puts it 0.2 to 0.7 eV under the highest, and with nitrogen can put it further. Its conduction edge passes over up to as many empty levels that are spread over fewer than ten atoms.", "run_times": ["r²SCAN and HSE06 on the channel's crystal in our DFT code (8 atoms): 44 s on 16 vCPUs (Intel Xeon).", "melt, quench and vibrations of the glass with PET-MAD, 6 runs (114 atoms): 2,612 to 3,048 s each on 4 vCPUs (AMD EPYC).", "r²SCAN relaxation of the glass in our DFT code, 6 runs (114 atoms): 104 to 600 s each on 16 vCPUs (AMD EPYC, Intel Xeon).", "levels of the glass in our DFT code, once with HSE06 and twice with dielectric-dependent PBE0, 6 runs (114 atoms): 201 to 953 s each on 16 vCPUs (AMD EPYC).", "melt and quench of the insulator on the channel with PET-MAD, 10 runs (247 atoms): 846 to 2,100 s each on 16 vCPUs (AMD EPYC, Intel Xeon).", "r²SCAN relaxation of the stack in our DFT code, 10 runs (247 atoms): 188 to 564 s each on 16 vCPUs (AMD EPYC, Intel Xeon)."]}